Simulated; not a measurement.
{"material": "amorphous SiO₂/largely crystalline HfO₂ with an oxide layer of 50% Ca and 50% Nb, at 3.6×10¹⁴ cations/cm²", "family": "thinner and thicker dipole layers between amorphous silica and largely crystalline hafnia", "design": {"dopant": "Ca", "codopant": "Nb", "share": 50, "cations": 4}, "added_cations_1e14_per_cm2": {"Ca": 1.81, "Nb": 1.81}, "method": "Learned potentials made this structure. NEP89 quenched the two films, and PET-MAD relaxed them, and then, with every mass set to 25 u, melted the middle of the stack at 5000 K, held it at 3200 K for 4.5 ps, cooled it to 1400 K in 9 ps and then to 100 K, and relaxed it. r²SCAN at 500 eV (PAW, Γ point, dipole correction) then relaxed it for up to 12 steps, towards 0.12 eV/Å. Atoms tagged 0 stayed where the potentials put them, and those tagged 2 moved as one body. The undoped stacks' and crystalline oxides' values were calculated beforehand in the DFT code, with the same PAW files. A threshold shift is the vacuum step of a blank, which is the same stack with a layer of HfO₂, less this stack's. The blank's layer has as many cations as this one. What HSE06 adds to the blank is taken from a blank with eight. No cell was tested for whether bonds still join the silica to the hafnia.", "check_against_measurements": "At this dose the method failed its check. With La, Al and Y, mean shifts from the blank were 0.165 V off, where predicting no shift gives 0.166, though the three came out in the measured order. From the stack with no layer, which wasn't the check's zero, they were 0.05 V off. The measured values were interpolated or scaled from other doses, and the other elements and quantities are unchecked at this one. No measured shift was compared for Ca. No measured shift was compared for Nb.", "limits": "There is no silicon channel, gate metal or fixed charge, and the layer was put at the interface by hand. The potentials have no explicit long-range electrostatics. PET-MAD's energies favour large dipoles more than r²SCAN's do, so it probably exaggerates differences between layers. The slab's free faces can set its gap. The melt's height is fixed by an assumed volume for each oxide, which the added thickness mostly repeats.", "note": "This is one small glass. Its step scatters from glass to glass by 0.6 to 1.2 V, depending on the layer, so only the mean of many is a prediction. A state's shares are as the DFT code divides it among the atoms, and another division would give other shares.", "zero_of_the_shifts": "The blank only adds HfO₂ to HfO₂, which should shift nothing, yet its vacuum step lies 0.21 ± 0.05 V from that of the stack with no layer, for an unknown cause. So the zero of these shifts is unsure by about that much, and those from the blank were mostly more negative than the measured ones.", "threshold_shift_of_all_cells_V": {"mean": -0.224, "standard_error": 0.067, "cells": 128, "mean_from_the_stack_with_no_layer": -0.011}, "r2SCAN": {"vacuum_step_hafnia_less_silica_eV": -1.425, "slab_gap_eV": 3.818, "highest_filled_state_shares": {"O": 0.95, "Si": 0.0, "Hf": 0.04, "Ca": 0.0, "Nb": 0.0}, "lowest_empty_state_shares": {"O": 0.34, "Si": 0.01, "Hf": 0.03, "Ca": 0.01, "Nb": 0.61}, "threshold_shift_V": 0.023, "largest_force_left_eV_per_angstrom": 0.09, "dopants": {"Ca": {"effective_coordination_number": 4.03, "oxygen_bond_angstrom": 2.263, "share_of_its_oxygens_on_Si": 0.12, "share_of_its_oxygens_on_Hf": 0.75}, "Nb": {"effective_coordination_number": 3.89, "oxygen_bond_angstrom": 1.879, "share_of_its_oxygens_on_Si": 0.25, "share_of_its_oxygens_on_Hf": 0.62}}, "Si_O_Si_bridges": 44, "oxygens_on_one_Si": 9, "O_O_bonds": 0}, "structure_from_the_learned_potentials": {"cell_angstrom": [10.5, 10.5, 28.0], "elements": "O O O Si O Si Si Si Si O O O Si O O Si O O Si O Si O O Si O Si O Si O Si O O O O O Si O O Si O Si O O O O O O Si O O O O O O O Si O Si Si Si Si O Si O O O O O Si O O O O Hf O Hf Hf O O O O O O O O O Hf Hf O O O Hf O Hf O O O O Hf O Hf O O O Hf O Hf Hf O O O O Hf Hf Hf O Hf Hf O Hf O O O Hf Hf Hf O O O Hf O Hf O O O O O O O O Hf O O O Ca O Nb O O Ca O O Nb O O", "tags": "10100111100101111100001100001000111111010101001000010001111010110101010022122122122221112121112222212211211121221221111211112212122111212111122211111111111", "positions_angstrom": [[7.142, 4.0, 12.389], [8.64, 5.703, 7.628], [1.969, 9.746, 9.319], [5.654, 4.928, 6.818], [6.681, 10.021, 8.927], [5.367, 0.412, 8.824], [0.645, 4.274, 11.996], [3.522, 4.893, 11.493], [1.673, 4.862, 9.303], [6.353, 4.644, 8.264], [8.553, 8.902, 7.51], [1.251, 2.775, 12.369], [1.719, 0.686, 8.609], [8.271, 9.66, 12.044], [8.022, 7.003, 12.554], [1.384, 1.45, 11.474], [4.917, 1.191, 10.17], [0.098, 0.495, 11.783], [2.967, 1.622, 6.04], [2.766, 3.223, 5.729], [8.082, 9.222, 9.007], [2.188, 3.916, 8.098], [7.931, 7.968, 10.031], [0.761, 8.377, 15.846], [8.873, 7.211, 5.481], [7.969, 4.474, 8.475], [9.904, 9.843, 5.469], [2.728, 4.519, 6.682], [0.048, 5.703, 12.699], [0.227, 0.651, 6.01], [0.451, 7.987, 6.85], [4.494, 1.259, 5.546], [9.519, 3.698, 12.251], [9.176, 10.226, 9.685], [8.25, 4.206, 10.022], [3.201, 8.705, 9.152], [1.424, 1.687, 9.85], [5.973, 8.375, 11.697], [8.563, 2.838, 6.087], [2.903, 0.949, 11.84], [8.208, 5.837, 6.057], [8.239, 1.7, 11.156], [2.876, 1.287, 7.634], [4.133, 3.389, 11.543], [8.455, 3.114, 7.701], [5.592, 3.574, 5.953], [3.072, 5.313, 10.008], [9.53, 8.482, 6.296], [0.432, 0.506, 7.625], [6.58, 5.996, 6.01], [1.726, 0.815, 5.348], [4.344, 9.666, 8.507], [4.114, 5.325, 6.944], [0.811, 6.047, 8.636], [7.326, 1.817, 5.672], [7.589, 8.226, 11.625], [5.346, 1.405, 12.743], [4.302, 1.749, 11.553], [4.541, 7.717, 11.982], [1.43, 6.865, 7.384], [9.089, 0.295, 11.199], [1.761, 5.754, 6.233], [8.185, 3.301, 11.382], [0.659, 4.271, 10.372], [8.563, 4.352, 5.401], [4.575, 6.035, 12.058], [5.712, 1.647, 7.785], [3.611, 8.131, 10.67], [5.797, 2.002, 6.214], [7.215, 1.381, 15.228], [2.737, 7.598, 8.015], [9.898, 2.016, 5.706], [8.198, 3.048, 20.839], [9.672, 10.047, 22.224], [1.462, 8.321, 19.061], [9.674, 3.047, 22.224], [1.834, 8.297, 21.12], [6.476, 8.319, 18.92], [0.468, 4.795, 22.591], [2.948, 6.547, 20.836], [4.448, 1.532, 18.061], [5.669, 6.549, 20.642], [8.527, 1.299, 22.652], [3.275, 4.797, 22.65], [8.196, 6.55, 20.84], [1.109, 6.918, 16.65], [5.686, 3.184, 18.543], [0.371, 6.621, 18.569], [0.467, 8.298, 22.594], [9.702, 4.966, 18.119], [5.668, 10.048, 20.643], [5.554, 10.18, 18.545], [7.014, 3.226, 17.094], [0.269, 3.111, 18.306], [0.421, 3.047, 20.636], [5.716, 1.297, 22.599], [2.95, 3.048, 20.835], [8.527, 8.3, 22.652], [4.422, 3.046, 22.226], [4.781, 3.072, 15.188], [7.085, 1.299, 21.128], [3.274, 1.298, 22.649], [1.565, 4.842, 18.943], [9.463, 8.15, 18.396], [7.086, 4.798, 21.126], [4.241, 8.065, 13.586], [5.911, 6.414, 18.356], [0.161, 9.972, 18.54], [0.418, 10.046, 20.637], [4.612, 4.808, 18.141], [0.419, 6.548, 20.637], [8.528, 4.8, 22.651], [8.152, 8.55, 16.816], [7.083, 8.299, 21.129], [1.837, 4.796, 21.12], [9.319, 10.269, 17.002], [1.187, 6.072, 14.373], [8.528, 5.285, 13.352], [6.931, 4.827, 19.09], [4.418, 10.047, 22.227], [4.097, 9.462, 17.373], [4.761, 7.028, 16.494], [1.79, 0.802, 18.864], [8.418, 4.688, 16.51], [1.836, 1.298, 21.12], [9.672, 6.548, 22.223], [9.706, 1.429, 18.774], [5.716, 4.797, 22.596], [1.832, 2.614, 17.032], [4.419, 6.546, 22.226], [5.671, 3.047, 20.642], [8.169, 1.405, 17.253], [6.473, 8.62, 15.25], [9.664, 8.234, 15.553], [3.274, 8.297, 22.648], [9.501, 2.888, 16.682], [0.467, 1.298, 22.591], [1.324, 9.713, 16.653], [9.857, 5.231, 15.078], [6.882, 1.369, 19.004], [2.794, 0.801, 17.153], [2.946, 10.048, 20.836], [8.196, 10.048, 20.839], [5.715, 8.297, 22.601], [2.798, 4.72, 16.997], [2.838, 5.313, 14.939], [5.503, 1.522, 14.633], [7.261, 5.075, 14.874], [4.243, 0.196, 15.272], [5.051, 5.199, 14.395], [1.523, 8.047, 14.461], [7.516, 6.549, 17.129], [4.716, 8.596, 15.461], [2.202, 5.021, 12.421], [6.89, 10.18, 17.145]]}, "structure_after_r2SCAN": {"cell_angstrom": [10.5, 10.5, 28.0], "elements": "O O O Si O Si Si Si Si O O O Si O O Si O O Si O Si O O Si O Si O Si O Si O O O O O Si O O Si O Si O O O O O O Si O O O O O O O Si O Si Si Si Si O Si O O O O O Si O O O O Hf O Hf Hf O O O O O O O O O Hf Hf O O O Hf O Hf O O O O Hf O Hf O O O Hf O Hf Hf O O O O Hf Hf Hf O Hf Hf O Hf O O O Hf Hf Hf O O O Hf O Hf O O O O O O O O Hf O O O Ca O Nb O O Ca O O Nb O O", "tags": "10100111100101111100001100001000111111010101001000010001111010110101010022122122122221112121112222212211211121221221111211112212122111212111122211111111111", "positions_angstrom": [[7.106, 3.984, 12.336], [8.64, 5.703, 7.628], [1.987, 9.755, 9.316], [5.654, 4.928, 6.818], [6.681, 10.021, 8.927], [5.359, 0.397, 8.794], [0.604, 4.248, 11.953], [3.493, 4.878, 11.473], [1.652, 4.851, 9.291], [6.353, 4.644, 8.264], [8.553, 8.902, 7.51], [1.222, 2.764, 12.356], [1.719, 0.686, 8.609], [8.241, 9.648, 12.034], [7.984, 7.008, 12.535], [1.366, 1.431, 11.473], [4.847, 1.174, 10.116], [0.078, 0.48, 11.787], [2.967, 1.622, 6.04], [2.766, 3.223, 5.729], [8.082, 9.222, 9.007], [2.188, 3.916, 8.098], [7.92, 7.96, 10.016], [0.678, 8.406, 15.709], [8.873, 7.211, 5.481], [7.969, 4.474, 8.475], [9.904, 9.843, 5.469], [2.728, 4.519, 6.682], [-0.002, 5.694, 12.603], [0.227, 0.651, 6.01], [0.451, 7.987, 6.85], [4.494, 1.259, 5.546], [9.491, 3.658, 12.234], [9.18, 10.214, 9.685], [8.261, 4.188, 10.012], [3.206, 8.706, 9.126], [1.411, 1.68, 9.852], [5.941, 8.356, 11.665], [8.563, 2.838, 6.087], [2.884, 0.941, 11.848], [8.208, 5.837, 6.057], [8.21, 1.672, 11.139], [2.876, 1.287, 7.634], [4.096, 3.372, 11.499], [8.455, 3.114, 7.701], [5.592, 3.574, 5.953], [3.041, 5.313, 10.0], [9.53, 8.482, 6.296], [0.432, 0.506, 7.625], [6.58, 5.996, 6.01], [1.726, 0.815, 5.348], [4.35, 9.649, 8.457], [4.114, 5.325, 6.944], [0.811, 6.047, 8.636], [7.326, 1.817, 5.672], [7.556, 8.224, 11.599], [5.363, 1.386, 12.651], [4.274, 1.735, 11.508], [4.504, 7.706, 11.938], [1.43, 6.865, 7.384], [9.072, 0.278, 11.198], [1.761, 5.754, 6.233], [8.162, 3.268, 11.356], [0.632, 4.229, 10.334], [8.563, 4.352, 5.401], [4.541, 6.024, 12.031], [5.712, 1.647, 7.785], [3.59, 8.122, 10.634], [5.797, 2.002, 6.214], [7.206, 1.396, 15.112], [2.737, 7.598, 8.015], [9.898, 2.016, 5.706], [8.119, 3.07, 20.715], [9.593, 10.068, 22.1], [1.404, 8.337, 18.939], [9.594, 3.069, 22.1], [1.755, 8.318, 20.997], [6.427, 8.347, 18.794], [0.388, 4.817, 22.468], [2.868, 6.568, 20.712], [4.388, 1.553, 17.937], [5.589, 6.57, 20.518], [8.447, 1.32, 22.528], [3.196, 4.819, 22.526], [8.117, 6.572, 20.716], [1.018, 6.952, 16.523], [5.632, 3.202, 18.419], [0.301, 6.648, 18.45], [0.388, 8.319, 22.47], [9.636, 4.985, 18.04], [5.588, 10.069, 20.519], [5.492, 10.206, 18.422], [6.966, 3.242, 16.98], [0.213, 3.13, 18.194], [0.342, 3.068, 20.512], [5.637, 1.318, 22.475], [2.871, 3.069, 20.712], [8.448, 8.321, 22.529], [4.342, 3.068, 22.102], [4.76, 3.066, 15.074], [7.006, 1.32, 21.004], [3.195, 1.32, 22.525], [1.504, 4.868, 18.823], [9.408, 8.169, 18.27], [7.007, 4.82, 21.002], [4.156, 8.078, 13.514], [5.855, 6.439, 18.233], [0.101, 9.987, 18.415], [0.339, 10.068, 20.513], [4.568, 4.821, 18.002], [0.34, 6.569, 20.513], [8.449, 4.821, 22.528], [8.076, 8.574, 16.691], [7.004, 8.32, 21.005], [1.758, 4.817, 20.997], [9.247, 10.277, 16.898], [1.142, 6.091, 14.272], [8.488, 5.274, 13.283], [6.87, 4.844, 18.965], [4.339, 10.068, 22.103], [4.029, 9.478, 17.277], [4.7, 7.05, 16.412], [1.738, 0.817, 18.735], [8.374, 4.705, 16.421], [1.756, 1.319, 20.996], [9.593, 6.569, 22.1], [9.654, 1.445, 18.657], [5.637, 4.818, 22.472], [1.777, 2.638, 16.924], [4.34, 6.567, 22.102], [5.592, 3.068, 20.518], [8.119, 1.428, 17.134], [6.396, 8.626, 15.142], [9.581, 8.26, 15.425], [3.195, 8.319, 22.524], [9.457, 2.912, 16.58], [0.388, 1.32, 22.468], [1.25, 9.735, 16.518], [9.824, 5.222, 14.995], [6.82, 1.39, 18.883], [2.736, 0.831, 17.026], [2.867, 10.069, 20.713], [8.116, 10.07, 20.716], [5.636, 8.319, 22.477], [2.732, 4.739, 16.911], [2.79, 5.358, 14.87], [5.49, 1.518, 14.538], [7.218, 5.091, 14.798], [4.206, 0.207, 15.167], [5.01, 5.219, 14.372], [1.454, 8.072, 14.332], [7.462, 6.572, 17.017], [4.643, 8.617, 15.372], [2.163, 5.0, 12.394], [6.812, 10.215, 17.016]]}, "run_times": ["melt and quench of 2 cells with the learned potential PET-MAD, 64 runs (155 atoms): 2,238 to 5,243 s each on 4 vCPUs (AMD EPYC, Intel Xeon).", "r²SCAN relaxation, 128 runs (155 atoms): 98 to 640 s each on 16 vCPUs (AMD EPYC, Intel Xeon).", "HSE06 single point, 4 runs (155 atoms): 400 to 647 s each on 16 vCPUs (AMD EPYC)."]}